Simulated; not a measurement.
{"formula": "CaZn2Si2", "space_group": "P4/nmm", "property": "Bader charges", "method": {"name": "r²SCAN, with Bader's analysis of the density", "program": "our DFT code", "known_error": "In our tests on over 100 crystals, our DFT code's and VASP's mean charges of an element differed by 0.01 e in the median, and by about 0.3 e at most, in perchlorates, where our DFT code's match a calculation with all the electrons."}, "notes": ["Sites are numbered by element in the order of the structure's list, and are given only where an element's atoms differ by 0.05 e or more.", "A Bader charge is not an oxidation state: in a salt it's usually smaller, and in an alloy it also counts how the atoms share the space.", "Our own script averages the atoms' charges, and gives any maximum of the density on a bond between two like atoms of a non-metal or metalloid to those atoms.", "Electrons between the atoms, as in an electride, count as an atom's unless the density has a maximum there."], "structure": {"origin_choice": 2, "cell": {"a": 4.146, "c": 10.416}, "sites": [["Ca", "2c", 0.25, 0.25, 0.2493], ["Zn", "2a", 0.75, 0.25, 0], ["Zn", "2c", 0.25, 0.25, 0.6353], ["Si", "2b", 0.75, 0.25, 0.5], ["Si", "2c", 0.25, 0.25, 0.8633]], "relaxed_in": "r²SCAN", "starting_structure": "a calculated one from the Open Quantum Materials Database"}, "values": {"mean_charges_e": {"Ca": 1.41, "Zn": -0.03, "Si": -0.67}, "charges_of_unlike_sites_e": {"Zn1": 0.09, "Zn2": -0.15, "Si1": -0.45, "Si2": -0.89}, "mean_basin_volumes_Å3": {"Ca": 13.8, "Zn": 15.9, "Si": 21.9}}, "ground_state": {"method": "r²SCAN", "program": "our DFT code", "energy_above_hull_meV_per_atom": 48, "magnetic_order": "none"}, "notes_on_the_results": {"notes": ["The remaining notes are on the crystal's structure and ground state.", "Another structure of this formula, one from the Materials Project in space group I4/mmm, lies 38 meV per atom below the crystal."]}, "run_times": {"this_property": ["Our DFT code, r²SCAN single point with Bader charges (10 atoms, 486 k-points): 29 s on 4 vCPUs (Intel Xeon)."]}}